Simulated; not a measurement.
{"formula": "Sr2Ir2GaSn3", "space_group": "Cm", "property": "Mössbauer parameters", "of": {"nucleus": "119Sn"}, "method": {"name": "r²SCAN", "program": "dft", "known_error": "In our tests its isomer shifts missed 27 measured ones by 0.12 mm/s on average, and its splittings were typically a quarter off, and too large for tin(II)."}, "notes": ["The parameters are for atoms at rest. Velocities are for the γ ray of 23.87 keV. The splitting has the sign of eQVzz, for the excited level's tabulated quadrupole moment Q of −132 mb (Stone, IAEA, INDC(NDS)-0833, 2021). A site's number counts its element's sites in the structure's order.", "The isomer shift is against CaSnO₃ or SnO₂, from the density at the nucleus by a straight line that is fitted to the measured shifts of 27 sites. How well it ranks similar crystals hasn't been tested.", "Spin–orbit coupling is left out, which can move the gradients at and beside Ir and Sn. In our tests it moved some heavy elements' by next to nothing, and Bi's in Bi₂Se₃ by over half."], "structure": {"cell": {"a": 11.657, "b": 4.326, "c": 7.506, "beta": 89.99}, "sites": [["Sr", "2a", 0, 0, 0], ["Sr", "2a", 0.1196, 0, 0.4812], ["Ir", "2a", 0.2695, 0, 0.0074], ["Ir", "2a", 0.8364, 0, 0.4986], ["Ga", "2a", 0.7329, 0, 0.193], ["Sn", "2a", 0.3986, 0, 0.7016], ["Sn", "2a", 0.4027, 0, 0.2998], ["Sn", "2a", 0.7085, 0, 0.8056]], "relaxed_in": "r²SCAN", "starting_structure": "a calculated one from the Open Quantum Materials Database"}, "values": {"sites": {"Sn1": {"isomer_shift_mm_per_s": 1.87, "quadrupole_splitting_mm_per_s": -1.16, "Vzz_1e21_V_per_m2": 13.9, "asymmetry": 0.2, "Vzz_axis": "at 52° to its shortest bond (to Ir)"}, "Sn2": {"isomer_shift_mm_per_s": 1.79, "quadrupole_splitting_mm_per_s": -0.6, "Vzz_1e21_V_per_m2": 6.93, "asymmetry": 0.51, "Vzz_axis": "at 63° to its shortest bond (to Ir)"}, "Sn3": {"isomer_shift_mm_per_s": 1.82, "quadrupole_splitting_mm_per_s": -1.19, "Vzz_1e21_V_per_m2": 14.3, "asymmetry": 0.24, "Vzz_axis": "along a"}}, "mean_isomer_shift_mm_per_s": 1.83}, "ground_state": {"method": "r²SCAN", "program": "dft", "energy_above_hull_meV_per_atom": 27, "magnetic_order": "none"}, "notes_on_the_results": {"notes": ["By Löwdin's projections, Sn1's valence shell holds 1.35 s and 2.67 p electrons, of which the p orbital along the axis of Vzz holds 0.82 electrons, and the two across it 0.93 each on average; Sn2's valence shell holds 1.29 s and 2.70 p electrons, of which the p orbital along the axis of Vzz holds 0.89 electrons, and the two across it 0.91 each on average; Sn3's valence shell holds 1.33 s and 2.67 p electrons, of which the p orbital along the axis of Vzz holds 0.82 electrons, and the two across it 0.92 each on average. These counts move charge from anions to cations, so they compare only between sites with like neighbours, and to about 0.03 electron. In our tests an imbalance of under 0.2 electron followed the gradient poorly. In a few test crystals an s electron was worth about +3.6 mm/s of shift, and a p electron −0.4."]}, "run_times": {"this_property": ["r²SCAN single point with electric field gradients, 2 runs (8 atoms): 28 s (960 k-points) and 54 s (2,058 k-points) on 16 vCPUs (AMD EPYC).", "r²SCAN single point (8 atoms, 540 k-points): 24 s on 16 vCPUs (AMD EPYC).", "Together these used 28 vCPU-minutes."]}}